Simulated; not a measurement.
{"formula": "SO2Cl2", "space_group": "Fdd2", "property": "lattice thermal conductivity", "of": {"temperature_K": 300}, "method": {"name": "harmonic phonons by finite displacements in r²SCAN+rVV10", "program": "Our DFT code for the forces and phonopy 4.13 for the interpolation, with our own scripts for the force constants and sums", "known_error": "In our tests of r²SCAN, 11 of 136 crystals with a measured structure had an imaginary mode, and in 7 crystals whose lowest mode was at 20i to 73i cm⁻¹, VASP's lay within 9 cm⁻¹ of it."}, "notes": ["The low modes, which move whole molecules or free atoms against one another, weren't tested against measurement.", "The remaining notes are on the crystal's structure and ground state.", "In a crystal of molecules, the gap in r²SCAN+rVV10 was typically 35 to 45% narrower than by G₀W₀ in our tests."], "caution": "Some of these results are doubtful; see the notes after them.", "structure": {"cell": {"a": 9.99, "b": 14.542, "c": 5.701}, "sites": [["S", "8a", 0, 0, 0], ["Cl", "16b", 0.1077, 0.206, 0.4736], ["O", "16b", 0.0512, 0.0781, 0.8792]], "relaxed_in": "r²SCAN+rVV10", "starting_structure": "a calculated one from the Materials Project"}, "values": {"conductivity_W_per_m_K": null}, "ground_state": {"method": "r²SCAN+rVV10", "program": "our DFT code", "energy_above_hull_meV_per_atom": 0, "magnetic_order": "none"}, "notes_on_the_results": {"notes": ["No conductivity was calculated, since the Boltzmann equation needs every phonon to be real.", "There are imaginary modes at 1 of the 5 wavevectors that were calculated. The lowest calculated mode is 32i cm⁻¹ at Γ. It has 66% of its kinetic energy on O, 22% on Cl and 12% on S. O moves furthest. So the crystal would distort at 0 K, unless zero-point motion prevents it. Heat can make such a structure stable, which harmonic phonons can't show."]}, "run_times": {"this_property": ["Our DFT code, r²SCAN+rVV10 single point, 17 runs (10 atoms, 4×4×4 k-mesh): 13 to 28 s each on 4 vCPUs (Intel Xeon), summing to 5.5 min.", "Our DFT code, r²SCAN+rVV10 single point, 55 runs (20 atoms, 32 k-points): 6 to 35 s each on 16 vCPUs, summing to 11 min.", "Our DFT code, r²SCAN DFPT permittivity and Born charges with their ground state (10 atoms, 48 k-points, further k-points of its own for the field's response): 11 s on 16 vCPUs (Intel Xeon).", "phonopy, phonon spectrum and thermal properties from given force constants (10 atoms): 3 s on 4 vCPUs (AMD EPYC).", "phonopy, phonon density of states from given force constants (10 atoms): 2 s on 4 vCPUs (AMD EPYC).", "Together these used 3.2 vCPU-hours."]}}